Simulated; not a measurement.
{"formula": "CaGa2SiN4", "space_group": "I-42m", "property": "refractive index and optical absorption", "method": {"name": "r²SCAN by independent particles, moved to HSE06's gap, without excitons, local fields, phonons or spin–orbit coupling", "program": "dft", "known_error": "In our tests on 54 crystals with direct gaps over 1.2 eV, it missed the refractive index measured below the gap by 3% on average, while Abbe numbers were about a quarter too high, and absorption near the edge was often only half the measured."}, "notes": ["The onsets share the error of HSE06's gap. In our tests on 150 semiconductors to which it gave 1 to 4 eV, HSE06 missed the measured gap by 0.3 eV on average, and was up to about 1 eV too narrow in ionic ones.", "The remaining notes are on the crystal's structure and ground state.", "The gap in r²SCAN is typically 20 to 30% too narrow, by our tests."], "values": {"refractive_index_at_long_wavelengths": 2.22, "electronic_permittivity": 4.92, "refractive_index_at_589_nm": 2.29, "refractive_index_at_589_nm_by_polarisation": {"across c": 2.3, "along c": 2.26}, "birefringence_at_long_wavelengths": 0.045, "birefringence_at_589_nm": 0.039, "abbe_number": 25, "onset_of_direct_absorption_at_1_per_μm_eV": 3.54, "onset_above_band_gap_eV": 0.43, "onset_of_direct_absorption_at_10_per_μm_eV": 4.86, "direct_absorption_at_589_nm_per_μm": 0, "efficiency_of_an_ideal_solar_cell_0.5_μm_thick_by_direct_absorption_percent": 0.9}, "structure": {"cell": {"a": 4.913, "c": 7.742}, "sites": [["Ca", "2a", 0, 0, 0], ["Ga", "4d", 0, 0.5, 0.25], ["Si", "2b", 0, 0, 0.5], ["N", "8i", 0.2029, 0.2029, 0.368]], "relaxed_in": "r²SCAN", "starting_structure": "a calculated one from the Alexandria database"}, "ground_state": {"method": "r²SCAN", "program": "dft", "energy_above_hull_meV_per_atom": 118, "magnetic_order": "none"}, "notes_on_the_results": {"notes": ["Every transition is moved up by 0.82 eV, which makes the least direct gap 3.47 eV, as in HSE06. The band gap in HSE06 is 3.11 eV, and without phonons nothing is absorbed between the two.", "The transition across r²SCAN's least direct gap, at Γ, is allowed: its Kane energy 2|p|²/m is 3.20 eV, as a mean over polarisations (0.00 across c and 9.6 along c).", "Some polarisation reaches 1 per μm at 3.48 eV, and at 3.70 eV all of them do, a spread of 0.22 eV. By axis, it is first reached at 3.70 eV across c and 3.48 eV along c.", "Up to 10 eV, the mean ε₂, smoothed by 0.1 eV, has a peak of 8.1 at 7.5 eV.", "Sunlight (AM1.5G) offers 1.3 mA/cm² above the band gap of 3.11 eV, of which a film 500 nm thick on a mirror, with no reflection at its front, absorbs 0.4 by direct transitions. With only the radiative loss of a perfect absorber with that gap, a film's efficiency would be 0.9%. With so indirect a gap a real film also absorbs with a phonon's help, as silicon does, and could be far more efficient."]}, "run_times": {"this_property": ["HSE06 single point with band energies (8 atoms, 5×5×5 k-mesh, bands at 5 k-points): 12 s on 16 vCPUs (AMD EPYC).", "r²SCAN single point with independent-particle optics (8 atoms, 200 k-points, 100-point k-mesh for the optics, 58 bands, k·p interpolation between the k-points): 43 s on 4 vCPUs (Intel Xeon).", "r²SCAN single point with independent-particle optics (8 atoms, 200 k-points, 1 k-point for the optics, 18 empty bands): 19 s on 4 vCPUs (Intel Xeon).", "Together these used 7.3 vCPU-minutes."]}}